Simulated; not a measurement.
{"formula": "Hf3Cu4Ga2", "space_group": "C2/m", "property": "optical response and colour of a metal", "method": {"name": "r²SCAN", "program": "dft", "known_error": "In our tests on 21 metals, its reflectance near 633 nm missed the measured one by 4 percentage points in the median, but by 19 to 28 in copper, TiN and AuAl₂, and in an earlier test by 38 in VN."}, "notes": ["The spectrum is that of independent particles, without local fields or spin–orbit coupling. The free electrons' damping isn't calculated, but taken as 0.1 eV. The transitions between bands are smeared by 0.1 eV, and their lifetimes, which would smooth peaks and dips, are left out.", "A reflectance is a flat surface's at normal incidence, and the colour is that of its mirror reflection in daylight. They and ε are means over polarisations. The film is free-standing and has that mean ε, and the sunlight is AM1.5G. The sphere is far smaller than the wavelength, and a value for a range is a mean over photon energy.", "r²SCAN puts the filled d bands of Cu too high, so any transitions from them begin too low, in a true metal by some tenths of an eV.", "The lowest plasmon is taken as the first energy at which ε₁ rises through zero with an ε₂ under 2, or under 5 if that zero is sharp. The strongest peak of energy loss can lie far higher. Over 8 eV ε₁ often grazes zero, so the plasmon can be many eV wide, and another zero could have counted. Its energy hasn't been tested against measurement."], "structure": {"cell": {"a": 9.578, "b": 4.163, "c": 7.937, "beta": 116.64}, "sites": [["Hf", "2a", 0, 0, 0], ["Hf", "4i", 0.3406, 0, 0.3211], ["Cu", "4i", 0.0847, 0, 0.4197], ["Cu", "4i", 0.2932, 0, 0.9598], ["Ga", "4i", 0.3813, 0, 0.7166]], "relaxed_in": "r²SCAN", "starting_structure": "a calculated one from the Alexandria database"}, "values": {"unscreened_plasma_energy_of_free_electrons_eV": 3.53, "least_unscreened_plasma_energy_over_polarisations_eV": 3.06, "polarisation_of_plasmon_and_onset": "in the direction in which the crystal conducts best", "lowest_plasmon_eV": 14.14, "interband_onset_eV": null, "reflectance_percent": {"450 nm": 41, "550 nm": 48, "633 nm": 52, "650 nm": 53}, "permittivity_at_633_nm": {"ε1": -2.4, "ε2": 16}, "interband_ε2": {"0.5 eV": 68, "0.75 eV": 44, "1 eV": 43, "1.25 eV": 27, "1.5 eV": 21, "2 eV": 15, "3 eV": 11, "5 eV": 11}, "plasmonic_quality_−ε1/ε2_at_633_nm": 0.15, "colour_CIELAB": {"L*": 75, "a*": 1, "b*": 7, "C*": 7}, "sunlight_absorbed_by_an_opaque_piece_percent": 44, "daylight_through_a_10_nm_film_percent": 33, "width_of_hyperbolic_range_eV": 0.0, "absorption_of_a_small_sphere_in_water_um2_per_um3": {"400 to 700 nm": 18, "700 to 1350 nm": 6.1}, "mean_interband_ε2_from_800_to_2500_nm": 39}, "ground_state": {"method": "r²SCAN", "program": "dft", "energy_above_hull_meV_per_atom": 54, "magnetic_order": "none"}, "notes_on_the_results": {"notes": ["The free electrons' plasma energy is 3.53 eV (3.9 at 24° from a, 3.6 along b and 3.1 at 50° from c). The plasmon is given for light polarised in the direction in which the crystal conducts best. That polarisation's ε₁ first rises through zero at 1.29 eV, but with an ε₂ of 21 that is too damped to count as a plasmon. The lowest zero that is sharp, or has little loss, is the plasmon at 14.14 eV.", "For light polarised in the direction in which the crystal conducts best, the ε₂ of the transitions between bands is already over 1 at 0.3 eV, the lowest energy that is looked at, so no onset is given. A clear window, in which it stays under 1 just above the plasmon, is looked for only where the plasmon lies under 5 eV.", "At 633 nm, by axis, ε is −9.3 + 19i at 54° from a, 0.29 + 12i along b and 1.9 + 15i at 27° from c. Depending on the polarisation, the reflectance runs from 45 to 64%, a contrast of 19 points.", "The absorption of a small sphere of it in water has no strong, clear peak between 0.5 and 5 eV, but rises to 44 μm² per μm³ by 5 eV. The sphere's plasmon needs ε₁ near −3.5 and a small ε₂.", "From 1.24 eV to 3.01 eV, ε₁ is negative for one polarisation and positive for another, and that is the widest of several such stretches. But to count as hyperbolic it has to be larger in size than ε₂ in both, and no such range is 0.05 eV wide. Within that stretch it comes nearest at 2.51 eV, where ε is −3.6 + 12i at 46° from a and 3.5 + 11i at 19° from c.", "The remaining notes are on the crystal's structure and ground state.", "Another structure of this formula, one built by analogy with a form of Hf₃Cu₄Si₂, in space group P-62m, lies 45 meV per atom below the crystal."]}, "run_times": {"this_property": ["r²SCAN single point with independent-particle optics (9 atoms, 432 k-points, 216-point k-mesh for the optics, 149 bands, k·p interpolation between the k-points): 2.9 min on 4 vCPUs (Intel Xeon)."]}}